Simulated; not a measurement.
{"formula": "SrLaRhO4", "space_group": "I4mm", "property": "relaxed structure and formation energy", "method": {"name": "r²SCAN", "program": "dft", "known_error": "On oxides and halides in our tests, it missed measured formation enthalpies by 0.07 eV per atom and volumes by 1% on average. Its competing phases and elements may have used any of our builds. Put on one zero, their energies agreed within 0.13 meV per atom in nine of ten, but about one magnetic run in fifty ended in another state."}, "notes": ["A learned potential took the relaxation's first steps, and DFT finished it. No distortion of lower symmetry was looked for, except any that an order of spins or orbitals brings, so the crystal may be unstable against one.", "The hull is built from a list of measured and predicted phases of these elements, in the same method. Most of those were relaxed by a learned potential and then loosely by DFT, which in a few left the potential's cell as it was.", "In our tests the cohesive energies of 22 transition metals missed by 0.4 eV per atom on average, and a compound carries its elements' errors in proportion.", "A label such as O1 counts that element's sites, in the structure's order.", "The formation energy is relative to fcc Sr (ferromagnetic in r²SCAN, unlike the real metal; the moments lower that metal by about 8 meV per Sr atom), double hcp La, fcc Rh and O₂ molecules.", "Our list of phases has no other structure of this formula, so none was compared."], "caution": "Some of these results are doubtful; see the notes after them.", "structure": {"cell": {"a": 3.961, "c": 12.389}, "sites": [["Sr", "2a", 0, 0, 0], ["La", "2a", 0, 0, 0.2807], ["Rh", "2a", 0, 0, 0.6345], ["O", "2a", 0, 0, 0.4679], ["O", "2a", 0, 0, 0.8048], ["O", "4b", 0, 0.5, 0.152]], "relaxed_in": "r²SCAN", "before_relaxation": {"source": "a calculated one from the Alexandria database", "space_group": "I4mm", "cell": {"a": 4.003, "c": 12.478}, "sites": [["Sr", "2a", 0, 0, 0], ["La", "2a", 0, 0, 0.2818], ["Rh", "2a", 0, 0, 0.635], ["O", "2a", 0, 0, 0.4674], ["O", "2a", 0, 0, 0.8068], ["O", "4b", 0, 0.5, 0.1561]]}}, "values": {"formation_energy_eV_per_atom": -2.539, "energy_above_hull_meV_per_atom": 30, "cohesive_energy_eV_per_atom": 5.76, "band_gap_eV": 0.0, "states_at_fermi_level_per_eV_per_atom": 0.04, "unenhanced_sommerfeld_coefficient_mJ_per_K2_per_mol_of_atoms": 0.1, "density_g_per_cm3": 6.72, "volume_Å3_per_atom": 13.88, "magnetic_order": "none", "dimensions_of_bonding": 3, "is_polar": true, "nearest_neighbours_Å": {"Rh–O": 1.99, "La–O": 2.32, "Sr–O": 2.42}, "neighbours": {"Sr": "9 O (1 at 2.42, 4 at 2.73 and 4 at 2.83 Å)", "La": "9 O (1 at 2.32, 4 at 2.54 and 4 at 2.82 Å)", "Rh": "6 O (4 at 1.99, 1 at 2.06 and 1 at 2.11 Å) [RhO₆ octahedron, angles 84 to 96°]", "O1": "1 Rh at 2.06 Å, 1 La at 2.32 Å and 4 Sr at 2.83 Å", "O2": "1 Rh at 2.11 Å, 1 Sr at 2.42 Å and 4 La at 2.82 Å", "O3": "2 Rh at 1.99 Å (168° apart), 2 La at 2.54 Å and 2 Sr at 2.73 Å"}, "shortest_distances_of_other_pairs_Å": {"Sr–Rh": 3.26, "La–Rh": 3.34, "Sr–La": 3.48, "Sr–Sr": 3.96, "La–La": 3.96, "Rh–Rh": 3.96}, "lowest_mixture_of_other_formulas": [{"formula": "Sr3LaRhO6", "space_group": "R-3c", "share_of_atoms": 0.524, "formation_energy_eV_per_atom": -2.732, "structure_is_by_analogy": true}, {"formula": "LaRhO3", "space_group": "Pnma", "share_of_atoms": 0.476, "formation_energy_eV_per_atom": -2.389, "structure_is_from": "the Materials Project"}], "energy_above_that_mixture_meV_per_atom": 30}, "notes_on_the_results": {"notes": ["The states at the Fermi level are averaged over about 0.1 eV. Its bands overlap so little that this average may be what gives it most of them, so they and the Sommerfeld coefficient are only rough.", "Through its 9 O, Sr shares faces with 4 Sr, 1 La and 4 Rh, edges with 4 La, and corners with 4 Sr, 4 La and 1 Rh. Through its 9 O, La shares faces with 1 Sr, 4 La and 4 Rh, edges with 4 Sr, and corners with 4 Sr, 4 La and 1 Rh. Through its 6 O, Rh shares faces with 4 Sr and 4 La, and corners with 1 Sr, 1 La and 4 Rh (Rh–O–Rh 168°).", "No lower state came from starting with parallel or opposed spins.", "Any gap is under 0.05 eV, as the valence and conduction bands touch or nearly do.", "Its bands, in r²SCAN, touch or overlap only slightly, and that functional can close a real gap."]}, "run_times": {"relaxation_and_ground_state": ["The learned potential PET-MAD, first guess at the structure, which DFT may not use (7 atoms): 13 s on 4 vCPUs (AMD EPYC).", "r²SCAN single point, 9 runs: from 5 s (7 atoms, 200 k-points, light settings) to 16 s (14 atoms, 128 k-points, spin-polarised, light settings) on 4 vCPUs (AMD EPYC), summing to 86 s.", "r²SCAN single point (14 atoms, 144 k-points, spin-polarised, light settings): 9 s on 16 vCPUs (AMD EPYC).", "r²SCAN relaxation (7 atoms, 400 k-points, 6 steps): 16 s on 4 vCPUs (AMD EPYC).", "r²SCAN single point with band energies, 2 runs (7 atoms, 512 k-points): 12 s (bands at 7 k-points) and 24 s (bands at 210 k-points) on 4 vCPUs (AMD EPYC).", "r²SCAN single point with band energies (7 atoms, 512 k-points, bands at 625 k-points): 13 s on 16 vCPUs (AMD EPYC).", "Together these used 16 vCPU-minutes."]}}